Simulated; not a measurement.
{"formula": "KBiS2", "space_group": "R-3m", "property": "point defect", "of": {"defect": "Bi on K's site"}, "method": {"name": "HSE06 supercell at one k-point, with the atoms held where r²SCAN+rVV10 left them after a search in PBEsol, and corrected for its size", "program": "VASP 6.6.1, with our DFT code for the band gap and the permittivities, and pydefect 0.10.1 for the correction"}, "notes": ["Charges from +4 to +2 were calculated, in a supercell of 48 atoms whose images lie 11.3 Å apart. There, at one mean-value k-point, away from Γ, VASP relaxed nine defect structures with PBEsol, and then, with r²SCAN+rVV10, the best at each charge that the defect held. A relaxation stops, often at its first step in the second functional, once it is predicted to gain under 4 meV more in the first or 8 meV in the second, and that gain is counted. One that runs out of steps may have up to 50 meV left. The size correction (after Kumagai and Oba) uses a static permittivity of 8 to 60 by axis.", "Only the nearest neighbours are listed, so longer bonds may be left out.", "A shallow level's depth isn't the hybrid's own, since the model takes its mass and permittivity from the study in r²SCAN.", "The remaining notes are on the crystal's structure and ground state.", "Without spin–orbit coupling, the gap in r²SCAN+rVV10 of a compound of Pb, Bi or Po can be far wider than the real one, as it is in PbTe and Bi₂Te₃.", "With spin–orbit coupling a gap in r²SCAN+rVV10 is usually too narrow, so it needn't be nearer the real one than the gap without."], "caution": "Some of these results are doubtful; see the notes after them.", "values": {"host_band_gap_eV": 2.14, "stable_charges": [2, 1, 0], "further_charges_may_be_stable": true, "transition_levels": [{"charges": "+2/+1", "above_valence_band_eV": 2.12, "below_conduction_band_eV": 0.02, "kind": "shallow donor"}, {"charges": "+1/0", "above_valence_band_eV": 2.14, "below_conduction_band_eV": 0.0, "kind": "shallow donor"}]}, "structure": {"cell": {"a": 4.105, "c": 22.032}, "sites": [["K", "3a", 0, 0, 0], ["Bi", "3b", 0, 0, 0.5], ["S", "6c", 0, 0, 0.2382]], "relaxed_in": "r²SCAN+rVV10", "starting_structure": "a measured one from the Crystallography Open Database"}, "ground_state": {"method": "r²SCAN+rVV10", "program": "our DFT code", "energy_above_hull_meV_per_atom": 0, "magnetic_order": "none"}, "notes_on_the_results": {"notes": ["VASP then ran HSE06 on one of the defect's structures and on the perfect cell, with the atoms held. Those are the states that were stable in r²SCAN or might become so, and the hybrid hasn't tested any other charge. The valence-band top is the perfect cell's highest level, moved by r²SCAN's step from its k-point to the true top, and the gap of 2.1 eV is HSE06's by our DFT code. These values leave out spin–orbit coupling, which narrows the ground state's gap by 0.55 eV.", "As the Fermi level rises through the gap, the defect's charge goes from +2 to +1, then 0. (+2/+1) is shallow: no supercell had that charge, and a hydrogen-like model with a calculated band mass of 0.28 free-electron masses binds it by roughly 0.017 eV. (+1/0) is shallow: no supercell had that charge, and a hydrogen-like model with a calculated band mass of 0.28 free-electron masses binds it by under 0.01 eV. No negative state was found to be stable in the gap.", "Counting from the valence-band top, the study from r²SCAN+rVV10's energies, in the same gap, has (+2/+1) shallow, about 0.017 eV from the conduction-band bottom by a hydrogen-like model; (+1/0) shallow, under 0.01 eV from the conduction-band bottom by a hydrogen-like model.", "At a charge of +2, it has 6 S at 2.88 to 2.95 Å, where K had 6 S at 3.16 Å.", "No run was made at a charge of +1 and 0, so a deeper state there isn't ruled out. No run was made at a negative charge, since the search stops where PBEsol shows no level of the defect's own for more electrons, so such a state isn't ruled out.", "The remaining notes are on the crystal's structure and ground state.", "Learned potentials relaxed some other structures of this formula and put them higher, and DFT didn't calculate them, so one may still be lower."], "on_the_method": {"known_error": "This sort of defect wasn't checked systematically, but donors' levels deeper than 0.1 eV were 0.3 eV from measured ones on average, and anion vacancies' 0.5 eV."}}, "run_times": {"this_property": ["Our DFT code, r²SCAN single point, 2 runs (4 atoms): 4 s (100 k-points) and 6 s (392 k-points) on 4 vCPUs (AMD EPYC).", "Our DFT code, r²SCAN single point with band energies, 4 runs (4 atoms, 100 k-points): from 4 s (bands at 15 k-points) to 7 s (bands at 69 k-points) on 4 vCPUs (AMD EPYC), summing to 22 s.", "Our DFT code, HSE06 single point with band energies (4 atoms, 100 k-points, bands at 5 k-points): 34 s on 16 vCPUs (AMD EPYC).", "Our DFT code, r²SCAN single point with band energies (4 atoms, 196 k-points, bands at 4 k-points): 7 s on 4 vCPUs (AMD EPYC).", "Our DFT code, r²SCAN DFPT Γ-point phonons, permittivity and Born charges with their ground state (4 atoms, 196 k-points, further k-points of its own for the field's response): 22 s on 4 vCPUs (AMD EPYC).", "Our DFT code, r²SCAN DFPT Γ-point phonons with their ground state (4 atoms, 578 k-points): 13 s on 16 vCPUs (AMD EPYC).", "pydefect, finite-size charge corrections, 11 runs: 2 to 3 s each on 4 vCPUs, summing to 23 s.", "Its runs, timed or not, include those on the perfect crystal, and the semilocal search for the defect's structures."]}}